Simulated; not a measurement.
{"formula": "Ba2CrN3", "space_group": "P-1", "property": "large polarons", "method": {"name": "r²SCAN, by Fröhlich's model and Feynman's solution of it, from the band masses, the Born charges and the vibrations at Γ", "program": "dft", "known_error": "In our tests on six simple semiconductors and halides, the electrons' coupling lay within 20% of the value that follows from measurements in five (listed by Devreese, arXiv:cond-mat/0004497) and was half of it in CuCl (whose measured phonon we took from memory), and holes, edges of d or f bands and compounds of Pb, Bi or Po weren't tested."}, "notes": ["Masses are in electron masses, at the polar phonons' energy from each band edge, and α is the Fröhlich coupling. The model leaves out short-range forces, which can trap a carrier whatever its α.", "Here k is in the reciprocal vectors of the cell that is given."], "caution": "Some of these results are doubtful; see the notes after them.", "values": {"electron_frohlich_coupling": 1.9, "electron_polaron_binding_meV": 74, "electron_polaron_mass_m_e": 1.4, "hole_frohlich_coupling": null, "hole_polaron_binding_meV": null, "hole_polaron_mass_m_e": null, "mean_longitudinal_polar_phonon_meV": 38}, "structure": {"cell": {"a": 5.988, "b": 6.256, "c": 7.027, "alpha": 72.79, "beta": 67.5, "gamma": 63.74}, "sites": [["Ba", "2i", 0.0834, 0.1829, 0.1681], ["Ba", "2i", 0.34, 0.5591, 0.3065], ["Cr", "2i", 0.3671, 0.056, 0.6759], ["N", "2i", 0.1422, 0.3383, 0.732], ["N", "2i", 0.3169, 0.9221, 0.4968], ["N", "2i", 0.4046, 0.8493, 0.8932]], "relaxed_in": "r²SCAN", "starting_structure": "a guess, made by putting other elements into another crystal's structure, and relaxing or resizing it with learned potentials"}, "ground_state": {"method": "r²SCAN", "program": "dft", "energy_above_hull_meV_per_atom": 0, "magnetic_order": "none"}, "notes_on_the_results": {"notes": ["ε∞ is 6.80 and ε₀ is 19.5, and 1/ε∞ − 1/ε₀, as a mean over directions, is 0.0965. The longitudinal polar modes that screen most lie between 26 and 104 meV. One mean stands for them only roughly.", "Electrons, at a point near k = (0.06, −0.28, 0.2): the conductivity mass is 0.97, and α uses ⟨√m⟩² = 0.99. Summed over the polar modes, α is 1.90, and with a mean phonon of 38 meV the length √(ħ/2mω) is 10.1 Å. The polaron is bound by 74.0 meV, and its mass is 1.4.", "Holes, at the zone-boundary point k = (0.5, 0, 0.5): the conductivity mass is 4.2, and α uses ⟨√m⟩² = 6.1. Summed over the polar modes, α is 4.69, and with a mean phonon of 38 meV the length √(ħ/2mω) is 4.1 Å. The polaron is bound by 192 meV, and its mass is 46. With the band's anisotropy, the coupling is taken to add to the polaron's mass as α = 6.66 would in a round band. By direction and band, the masses run from about 1.8 to 30 or more, so one mass stands for them only roughly. The polaron's mass is unsure, since at so strong a coupling it rises steeply with any error in α, and the carrier may trap itself. None of these numbers for the holes counts as a value, since in r²SCAN another valley at a point near k = (0.13, 0.35, −0.06), or a flat stretch of the band, lies within 0.05 eV of their edge, and the model leaves that out.", "With so narrow a calculated gap, ε∞ and a light band's mass can be far off, and the polarons' values with them.", "The remaining notes are on the crystal's structure and ground state.", "Learned potentials relaxed some other structures of this formula and put them higher, and DFT didn't calculate them, so one may still be lower.", "At its size, the gap in r²SCAN is typically 20 to 40% too narrow, by our tests, and can be under half the real one."]}, "run_times": {"this_property": ["r²SCAN DFPT Γ-point phonons, permittivity and Born charges with their ground state (12 atoms, 210 k-points, further k-points of its own for the field's response): 1.8 min on 16 vCPUs (AMD EPYC).", "r²SCAN single point with band energies, 4 runs (12 atoms, 120 k-points): from 8 s (bands at 15 k-points) to 18 s (bands at 393 k-points) on 16 vCPUs (AMD EPYC), summing to 47 s.", "r²SCAN single point with band energies (12 atoms, 120 k-points, bands at 1 k-point): 17 s on 4 vCPUs (AMD EPYC).", "Together these used 43 vCPU-minutes."]}}